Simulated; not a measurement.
{"formula": "K5OBr2Cl", "space_group": "Immm", "property": "orbital make-up of the electronic states", "method": {"name": "r²SCAN+rVV10, with Löwdin's projections of the states", "program": "our DFT code", "known_error": "In our tests on 61 crystals, our DFT code and VASP agreed within 0.05 eV on a centre and 1 point on a share nine times in ten, but another choice of orbitals often changes a share by 10 to 60% of itself, and typically moves a centre by 0.1 eV, or by 0.3 for an early metal's d and 0.7 for a metal's p."}, "notes": ["Our DFT code projects the states on free atoms' orbitals, made orthogonal by Löwdin's method, and our own script averages over energy, so counts and shares are approximate.", "A shell's centre is the mean energy of the middle 80% of its filled states, over all its element's atoms, and its marks are the means around their 10% and 90% points. Its count includes its share of the bonds, so a formally empty shell has one too.", "What a shell has below the lowest energy that is counted, as in the 2s bands of N, O and F, is left out, so its count can be short.", "Energies are from the valence-band top, and states are counted down to −12 eV, or −17 for K 3p. A shell may have gaps between its marks, so its centre is a mean and needn't be a level. Weight in a distant band can pull a mark far out, and the centre too.", "The shares of the highest filled and the lowest empty state are means over any states that are degenerate with them. Those within 0.3 eV can differ, since a flatter band nearby can outweigh that state.", "These states are calculated without spin–orbit coupling, which would split Br 4p.", "The remaining notes are on the crystal's structure and ground state.", "The gap in r²SCAN+rVV10 is typically 20 to 30% too narrow, by our tests."], "caution": "Some of these results are doubtful; see the notes after them.", "structure": {"cell": {"a": 4.981, "b": 7.193, "c": 15.548}, "sites": [["K", "2a", 0, 0, 0], ["K", "8l", 0, 0.254, 0.3819], ["O", "2b", 0, 0.5, 0.5], ["Br", "4i", 0, 0, 0.2086], ["Cl", "2d", 0.5, 0, 0.5]], "relaxed_in": "r²SCAN+rVV10", "starting_structure": "a calculated one from the Alexandria database"}, "values": {"filled_shells": {"K 3p": {"electrons_per_atom": 6.0, "centre_eV": -14.35, "lower_mark_eV": -14.7, "upper_mark_eV": -13.5}, "O 2p": {"electrons_per_atom": 5.4, "centre_eV": -0.65, "lower_mark_eV": -0.8, "upper_mark_eV": -0.2}, "Br 4p": {"electrons_per_atom": 5.7, "centre_eV": -3.75, "lower_mark_eV": -4.1, "upper_mark_eV": -3.5}, "Cl 3p": {"electrons_per_atom": 5.8, "centre_eV": -4.11, "lower_mark_eV": -4.3, "upper_mark_eV": -3.9}}, "shares_within_0.3_eV_of_the_valence_band_top_percent": {"O 2p": 92, "the rest": 8}, "shares_within_0.3_eV_of_the_conduction_band_bottom_percent": {"Br 4p": 1, "O 2p": 1, "the rest": 98}, "shares_of_the_highest_filled_state_percent": {"O 2p": 93, "the rest": 7}, "shares_of_the_lowest_empty_state_percent": {"the rest": 100}}, "ground_state": {"method": "r²SCAN+rVV10", "program": "our DFT code", "energy_above_hull_meV_per_atom": 44, "magnetic_order": "none"}, "notes_on_the_results": {"notes": ["The highest energy at which K 3p holds most of the states is −12.64 eV, and the next band begins 8.25 eV above that.", "The rest of the states lies in shells that aren't named, such as most elements' outer s, or in no orbital, as between the atoms. At the conduction-band bottom it is so large that the named shells are a poor description. Most metals' empty p shells aren't projected on, so their neighbours' counts and shares take in part of that weight."]}, "run_times": {"this_property": ["Our DFT code, r²SCAN+rVV10 single point with density of states (9 atoms, 6×6×6 k-mesh, 12×12×12 k-mesh for the density of states): 37 s on 16 vCPUs (Intel Xeon)."]}}